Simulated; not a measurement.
{"formula": "Na2CoTeO6", "space_group": "Cc", "property": "altermagnetism and spin splitting", "method": {"name": "r²SCAN+U (U = 2.3 eV on Co)", "program": "dft", "known_error": "Its classing of a given order agreed with a second analysis for all 137 antiferromagnets in our tests, so it is as sure as the calculated order and structure."}, "notes": ["These values belong to the calculated collinear order, which may well not be the real one, and another order would have others.", "The values leave out spin–orbit coupling.", "The remaining notes are on the crystal's structure and ground state.", "The crystal's structure is within 0.1 Å of space group P-31c.", "In our tests on oxides, the gap in r²SCAN with a U missed measured ones by 0.5 eV on average, and was about as often too wide as too narrow.", "r²SCAN+U can choose the wrong magnetic order, or give one to a crystal that really has none.", "With a U, an order of the d orbitals can distort a crystal far more than it really does."], "caution": "Some of these results are doubtful; see the notes after them.", "values": {"is_altermagnet": false, "largest_spin_moment_within_a_sphere_μB": 0.96, "best_other_order_less_best_altermagnet_meV_per_magnetic_atom": -0.4}, "structure": {"cell": {"a": 5.058, "b": 8.804, "c": 10.471, "beta": 90.42}, "sites": [["Na", "4a", 0, 0.1637, 0], ["Na", "4a", 0.0009, 0.1682, 0.4321], ["Co", "4a", 0.4949, 0.3305, 0.2161], ["Te", "4a", 0.4996, 0.0006, 0.716], ["O", "4a", 0.1168, 0.3321, 0.613], ["O", "4a", 0.1857, 0.0301, 0.613], ["O", "4a", 0.2, 0.3551, 0.1134], ["O", "4a", 0.3017, 0.142, 0.819], ["O", "4a", 0.314, 0.474, 0.3191], ["O", "4a", 0.3856, 0.1724, 0.3186]], "relaxed_in": "r²SCAN+U (U = 2.3 eV on Co)", "starting_structure": "a guess, made by putting other elements into another crystal's structure, and relaxing or resizing it with learned potentials"}, "ground_state": {"method": "r²SCAN+U", "program": "dft", "energy_above_hull_meV_per_atom": 0, "magnetic_order": "antiferromagnetic", "kind_of_order_is_decided_in_this_method": false}, "notes_on_the_results": {"notes": ["In the calculated order, spins are opposed in all of the Co–Co pairs at 5.06 Å and in half at 5.08 Å. The real crystal's pattern can be another.", "It isn't an altermagnet, since a translation takes one spin's atoms to the other's, which makes the two spins' bands the same at every k-point. Of the orders that were searched, the best altermagnet lies within 0.5 meV per Co of it, which is too close to rank. That compares the best order of each sort on the structure and k-points of the search's rougher runs, and so leaves out what each gains by relaxing.", "The remaining notes are on the crystal's structure and ground state.", "The crystal's relaxation began in space group P-31c with 20 atoms in the primitive cell, and didn't keep that symmetry.", "The magnetic order is undecided, since the lowest states are too close to rank with confidence."]}}